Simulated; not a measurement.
{"series": "on α-cristobalite SiO₂(101) with 4.9 single silanols per nm²: first ZrL₄ binds at O–H and loses L as HL; then H₂O replaces the grafted group's L with OH, releasing HL (twice); and in this step H₂O replaces the grafted group's L with OH, releasing HL", "what_changes": "the ligand L", "about": "These values are gathered from the members' own records, and the series may have further members that aren't given here. A pair of members is compared in the methods that have both. The methods disagree on it if two put it in opposite orders, each by more than any stated margin, and it's otherwise too close to tell if one is within that margin. Signs are counted likewise. A percentage is null where the mean size is within the margin. Agreement between methods doesn't show that they're right.", "quantities": [{"quantity": "the barrier from the lowest earlier minimum on the surface to the saddle, in eV", "methods_and_checks": ["Plane-wave PAW DFT on slabs in VASP 6.6.1, with no zero-point terms. A learned potential proposed the structures, r²SCAN+rVV10 converged them, and any other method is a single point on those. This sort of step missed our check against measurements. Against 4 measured apparent activation energies, of silanes with silica's OH and of water with Al–CH₃, with zero-point terms added, r²SCAN+rVV10 was off by 0.27 eV on average (31% of their mean size), and too low in 2. On the same structures the error was 0.26 eV (30%) in HSE06-D3(BJ), 0.28 eV (33%) in rev-vdW-DF2, 0.48 eV (56%) in RPBE. Of 5 differences over 0.3 eV between those cases, r²SCAN+rVV10 had the right sign in 3, and was off by 0.45 eV (55%) on average. One reference was measured in supercritical CO₂, and one is our slope through two measured rates. No barrier of a metal precursor, or on a nitride, was checked. As a rough test of energies, one molecule's ligand exchanges in r²SCAN+rVV10 released this share of a whole cycle's measured heat, which includes the film's condensation: 72% for Al₂O₃. These checks, and any counts of repeated searches, are from calculations in our DFT code, another code. On our DFT code's structures for 81 cases, VASP's barriers and energies differed from that code's by a mean 0.016 eV in r²SCAN+rVV10 (1.4% of their mean size), by 0.009 eV or less in HSE06-D3(BJ) and RPBE (under 1%), and by 0.031 eV in rev-vdW-DF2 (3%). In the 38 quickest of 64 cases that were repeated whole, r²SCAN+rVV10's values differed by a median 0.013 eV (1%). But three of those searches ended with another path or site, and had values up to fourfold, or 1.5 eV, apart. RPBE has no dispersion term, so can put a state that dispersion binds, as it does a large adsorbed molecule, far too high. The methods' agreement is therefore also counted without it."], "members": [{"member": "Cl", "note": "Its own record lists a doubt. Its saddle is very loose, or another motion's.", "r²SCAN+rVV10": 0.89, "HSE06-D3(BJ)": 0.83, "rev-vdW-DF2": 0.76, "RPBE": 0.58}, {"member": "NEtMe", "r²SCAN+rVV10": 0.17, "HSE06-D3(BJ)": 0.15, "rev-vdW-DF2": 0.13, "RPBE": 0.19}, {"member": "NMe₂", "r²SCAN+rVV10": 0.36, "HSE06-D3(BJ)": 0.41, "rev-vdW-DF2": 0.36, "RPBE": 0.43}], "agreement": {"margin": 0.03, "all methods but RPBE": {"on_each_member's_sign": {"agree": 3, "disagree": 0}, "on_each_pair's_order": {"agree": 3, "disagree": 0}}, "all methods": {"on_each_member's_sign": {"agree": 3, "disagree": 0}, "on_each_pair's_order": {"agree": 3, "disagree": 0}}, "HSE06-D3(BJ) against r²SCAN+rVV10": {"on_each_member's_sign": {"agree": 3, "disagree": 0}, "on_each_pair's_order": {"agree": 3, "disagree": 0}, "mean_difference": -0.01, "mean_absolute_difference_as_percent_of_the_mean_size": 9.2, "mean_absolute_difference_in_changes_between_members_as_percent_of_their_mean_size": 15.3}, "rev-vdW-DF2 against r²SCAN+rVV10": {"on_each_member's_sign": {"agree": 3, "disagree": 0}, "on_each_pair's_order": {"agree": 3, "disagree": 0}, "mean_difference": -0.0567, "mean_absolute_difference_as_percent_of_the_mean_size": 12.0, "mean_absolute_difference_in_changes_between_members_as_percent_of_their_mean_size": 18.1}, "RPBE against r²SCAN+rVV10": {"on_each_member's_sign": {"agree": 3, "disagree": 0}, "on_each_pair's_order": {"agree": 3, "disagree": 0}, "mean_difference": -0.0733, "mean_absolute_difference_as_percent_of_the_mean_size": 28.2, "mean_absolute_difference_in_changes_between_members_as_percent_of_their_mean_size": 52.8}}}, {"quantity": "the largest rise on the whole way from the reactants to the products, any desorption included, in eV", "methods_and_checks": ["Plane-wave PAW DFT on slabs in VASP 6.6.1, with no zero-point terms. A learned potential proposed the structures, r²SCAN+rVV10 converged them, and any other method is a single point on those. This sort of step missed our check against measurements. Against 4 measured apparent activation energies, of silanes with silica's OH and of water with Al–CH₃, with zero-point terms added, r²SCAN+rVV10 was off by 0.27 eV on average (31% of their mean size), and too low in 2. On the same structures the error was 0.26 eV (30%) in HSE06-D3(BJ), 0.28 eV (33%) in rev-vdW-DF2, 0.48 eV (56%) in RPBE. Of 5 differences over 0.3 eV between those cases, r²SCAN+rVV10 had the right sign in 3, and was off by 0.45 eV (55%) on average. One reference was measured in supercritical CO₂, and one is our slope through two measured rates. No barrier of a metal precursor, or on a nitride, was checked. As a rough test of energies, one molecule's ligand exchanges in r²SCAN+rVV10 released this share of a whole cycle's measured heat, which includes the film's condensation: 72% for Al₂O₃. These checks, and any counts of repeated searches, are from calculations in our DFT code, another code. On our DFT code's structures for 81 cases, VASP's barriers and energies differed from that code's by a mean 0.016 eV in r²SCAN+rVV10 (1.4% of their mean size), by 0.009 eV or less in HSE06-D3(BJ) and RPBE (under 1%), and by 0.031 eV in rev-vdW-DF2 (3%). In the 38 quickest of 64 cases that were repeated whole, r²SCAN+rVV10's values differed by a median 0.013 eV (1%). But three of those searches ended with another path or site, and had values up to fourfold, or 1.5 eV, apart. RPBE has no dispersion term, so can put a state that dispersion binds, as it does a large adsorbed molecule, far too high. The methods' agreement is therefore also counted without it."], "members": [{"member": "Cl", "note": "Its own record lists a doubt.", "r²SCAN+rVV10": 1.2, "HSE06-D3(BJ)": 1.11, "rev-vdW-DF2": 1.03, "RPBE": 0.69}, {"member": "NEtMe", "r²SCAN+rVV10": 1.1, "HSE06-D3(BJ)": 1.0, "rev-vdW-DF2": 0.99, "RPBE": 0.19}, {"member": "NMe₂", "r²SCAN+rVV10": 1.06, "HSE06-D3(BJ)": 0.97, "rev-vdW-DF2": 0.97, "RPBE": 0.43}], "agreement": {"margin": 0.03, "all methods but RPBE": {"on_each_member's_sign": {"agree": 3, "disagree": 0}, "on_each_pair's_order": {"agree": 2, "disagree": 0, "too_close_to_tell": 1}}, "all methods": {"on_each_member's_sign": {"agree": 3, "disagree": 0}, "on_each_pair's_order": {"agree": 2, "disagree": 1}}, "HSE06-D3(BJ) against r²SCAN+rVV10": {"on_each_member's_sign": {"agree": 3, "disagree": 0}, "on_each_pair's_order": {"agree": 2, "disagree": 0, "too_close_to_tell": 1}, "mean_difference": -0.0933, "mean_absolute_difference_as_percent_of_the_mean_size": 8.3, "mean_absolute_difference_in_changes_between_members_as_percent_of_their_mean_size": 7.1}, "rev-vdW-DF2 against r²SCAN+rVV10": {"on_each_member's_sign": {"agree": 3, "disagree": 0}, "on_each_pair's_order": {"agree": 2, "disagree": 0, "too_close_to_tell": 1}, "mean_difference": -0.123, "mean_absolute_difference_as_percent_of_the_mean_size": 11.0, "mean_absolute_difference_in_changes_between_members_as_percent_of_their_mean_size": 57.1}, "RPBE against r²SCAN+rVV10": {"on_each_member's_sign": {"agree": 3, "disagree": 0}, "on_each_pair's_order": {"agree": 2, "disagree": 1}, "mean_difference": -0.683, "mean_absolute_difference_as_percent_of_the_mean_size": 61.0, "mean_absolute_difference_in_changes_between_members_as_percent_of_their_mean_size": 285.7}}}, {"quantity": "the saddle's energy from the gas, in eV", "methods_and_checks": ["Plane-wave PAW DFT on slabs in VASP 6.6.1, with no zero-point terms. A learned potential proposed the structures, r²SCAN+rVV10 converged them, and any other method is a single point on those. This sort of step missed our check against measurements. Against 4 measured apparent activation energies, of silanes with silica's OH and of water with Al–CH₃, with zero-point terms added, r²SCAN+rVV10 was off by 0.27 eV on average (31% of their mean size), and too low in 2. On the same structures the error was 0.26 eV (30%) in HSE06-D3(BJ), 0.28 eV (33%) in rev-vdW-DF2, 0.48 eV (56%) in RPBE. Of 5 differences over 0.3 eV between those cases, r²SCAN+rVV10 had the right sign in 3, and was off by 0.45 eV (55%) on average. One reference was measured in supercritical CO₂, and one is our slope through two measured rates. No barrier of a metal precursor, or on a nitride, was checked. As a rough test of energies, one molecule's ligand exchanges in r²SCAN+rVV10 released this share of a whole cycle's measured heat, which includes the film's condensation: 72% for Al₂O₃. These checks, and any counts of repeated searches, are from calculations in our DFT code, another code. On our DFT code's structures for 81 cases, VASP's barriers and energies differed from that code's by a mean 0.016 eV in r²SCAN+rVV10 (1.4% of their mean size), by 0.009 eV or less in HSE06-D3(BJ) and RPBE (under 1%), and by 0.031 eV in rev-vdW-DF2 (3%). In the 38 quickest of 64 cases that were repeated whole, r²SCAN+rVV10's values differed by a median 0.013 eV (1%). But three of those searches ended with another path or site, and had values up to fourfold, or 1.5 eV, apart. RPBE has no dispersion term, so can put a state that dispersion binds, as it does a large adsorbed molecule, far too high. The methods' agreement is therefore also counted without it."], "members": [{"member": "Cl", "note": "Its own record lists a doubt. Its saddle is very loose, or another motion's.", "r²SCAN+rVV10": 0.08, "HSE06-D3(BJ)": 0.15, "rev-vdW-DF2": 0.07, "RPBE": 0.26}, {"member": "NEtMe", "r²SCAN+rVV10": -0.58, "HSE06-D3(BJ)": -0.45, "rev-vdW-DF2": -0.5, "RPBE": 0.11}, {"member": "NMe₂", "r²SCAN+rVV10": -0.52, "HSE06-D3(BJ)": -0.4, "rev-vdW-DF2": -0.46, "RPBE": 0.05}], "agreement": {"margin": 0.03, "all methods but RPBE": {"on_each_member's_sign": {"agree": 3, "disagree": 0}, "on_each_pair's_order": {"agree": 3, "disagree": 0}}, "all methods": {"on_each_member's_sign": {"agree": 1, "disagree": 2}, "on_each_pair's_order": {"agree": 2, "disagree": 1}}, "HSE06-D3(BJ) against r²SCAN+rVV10": {"on_each_member's_sign": {"agree": 3, "disagree": 0}, "on_each_pair's_order": {"agree": 3, "disagree": 0}, "mean_difference": 0.107, "mean_absolute_difference_as_percent_of_the_mean_size": 27.1, "mean_absolute_difference_in_changes_between_members_as_percent_of_their_mean_size": 9.1}, "rev-vdW-DF2 against r²SCAN+rVV10": {"on_each_member's_sign": {"agree": 3, "disagree": 0}, "on_each_pair's_order": {"agree": 3, "disagree": 0}, "mean_difference": 0.0433, "mean_absolute_difference_as_percent_of_the_mean_size": 12.7, "mean_absolute_difference_in_changes_between_members_as_percent_of_their_mean_size": 13.6}, "RPBE against r²SCAN+rVV10": {"on_each_member's_sign": {"agree": 1, "disagree": 2}, "on_each_pair's_order": {"agree": 2, "disagree": 1}, "mean_difference": 0.48, "mean_absolute_difference_as_percent_of_the_mean_size": 122.0, "mean_absolute_difference_in_changes_between_members_as_percent_of_their_mean_size": 77.3}}}, {"quantity": "the adsorption energy, in eV", "methods_and_checks": ["Plane-wave PAW DFT on slabs in VASP 6.6.1, with no zero-point terms. A learned potential proposed the structures, r²SCAN+rVV10 converged them, and any other method is a single point on those. This sort of step missed our check against measurements. Against 4 measured apparent activation energies, of silanes with silica's OH and of water with Al–CH₃, with zero-point terms added, r²SCAN+rVV10 was off by 0.27 eV on average (31% of their mean size), and too low in 2. On the same structures the error was 0.26 eV (30%) in HSE06-D3(BJ), 0.28 eV (33%) in rev-vdW-DF2, 0.48 eV (56%) in RPBE. Of 5 differences over 0.3 eV between those cases, r²SCAN+rVV10 had the right sign in 3, and was off by 0.45 eV (55%) on average. One reference was measured in supercritical CO₂, and one is our slope through two measured rates. No barrier of a metal precursor, or on a nitride, was checked. As a rough test of energies, one molecule's ligand exchanges in r²SCAN+rVV10 released this share of a whole cycle's measured heat, which includes the film's condensation: 72% for Al₂O₃. These checks, and any counts of repeated searches, are from calculations in our DFT code, another code. On our DFT code's structures for 81 cases, VASP's barriers and energies differed from that code's by a mean 0.016 eV in r²SCAN+rVV10 (1.4% of their mean size), by 0.009 eV or less in HSE06-D3(BJ) and RPBE (under 1%), and by 0.031 eV in rev-vdW-DF2 (3%). In the 38 quickest of 64 cases that were repeated whole, r²SCAN+rVV10's values differed by a median 0.013 eV (1%). But three of those searches ended with another path or site, and had values up to fourfold, or 1.5 eV, apart. RPBE has no dispersion term, so can put a state that dispersion binds, as it does a large adsorbed molecule, far too high. The methods' agreement is therefore also counted without it."], "members": [{"member": "Cl", "note": "Its own record lists a doubt.", "r²SCAN+rVV10": -0.81, "HSE06-D3(BJ)": -0.68, "rev-vdW-DF2": -0.68, "RPBE": -0.31}, {"member": "NEtMe", "r²SCAN+rVV10": -0.75, "HSE06-D3(BJ)": -0.6, "rev-vdW-DF2": -0.63, "RPBE": -0.08}, {"member": "NMe₂", "r²SCAN+rVV10": -0.89, "HSE06-D3(BJ)": -0.81, "rev-vdW-DF2": -0.81, "RPBE": -0.39}], "agreement": {"margin": 0.03, "all methods but RPBE": {"on_each_member's_sign": {"agree": 3, "disagree": 0}, "on_each_pair's_order": {"agree": 3, "disagree": 0}}, "all methods": {"on_each_member's_sign": {"agree": 3, "disagree": 0}, "on_each_pair's_order": {"agree": 3, "disagree": 0}}, "HSE06-D3(BJ) against r²SCAN+rVV10": {"on_each_member's_sign": {"agree": 3, "disagree": 0}, "on_each_pair's_order": {"agree": 3, "disagree": 0}, "mean_difference": 0.12, "mean_absolute_difference_as_percent_of_the_mean_size": 14.7, "mean_absolute_difference_in_changes_between_members_as_percent_of_their_mean_size": 50.0}, "rev-vdW-DF2 against r²SCAN+rVV10": {"on_each_member's_sign": {"agree": 3, "disagree": 0}, "on_each_pair's_order": {"agree": 3, "disagree": 0}, "mean_difference": 0.11, "mean_absolute_difference_as_percent_of_the_mean_size": 13.5, "mean_absolute_difference_in_changes_between_members_as_percent_of_their_mean_size": 35.7}, "RPBE against r²SCAN+rVV10": {"on_each_member's_sign": {"agree": 3, "disagree": 0}, "on_each_pair's_order": {"agree": 3, "disagree": 0}, "mean_difference": 0.557, "mean_absolute_difference_as_percent_of_the_mean_size": 68.2, "mean_absolute_difference_in_changes_between_members_as_percent_of_their_mean_size": 121.4}}}, {"quantity": "the reaction energy, in eV", "methods_and_checks": ["Plane-wave PAW DFT on slabs in VASP 6.6.1, with no zero-point terms. A learned potential proposed the structures, r²SCAN+rVV10 converged them, and any other method is a single point on those. This sort of step missed our check against measurements. Against 4 measured apparent activation energies, of silanes with silica's OH and of water with Al–CH₃, with zero-point terms added, r²SCAN+rVV10 was off by 0.27 eV on average (31% of their mean size), and too low in 2. On the same structures the error was 0.26 eV (30%) in HSE06-D3(BJ), 0.28 eV (33%) in rev-vdW-DF2, 0.48 eV (56%) in RPBE. Of 5 differences over 0.3 eV between those cases, r²SCAN+rVV10 had the right sign in 3, and was off by 0.45 eV (55%) on average. One reference was measured in supercritical CO₂, and one is our slope through two measured rates. No barrier of a metal precursor, or on a nitride, was checked. As a rough test of energies, one molecule's ligand exchanges in r²SCAN+rVV10 released this share of a whole cycle's measured heat, which includes the film's condensation: 72% for Al₂O₃. These checks, and any counts of repeated searches, are from calculations in our DFT code, another code. On our DFT code's structures for 81 cases, VASP's barriers and energies differed from that code's by a mean 0.016 eV in r²SCAN+rVV10 (1.4% of their mean size), by 0.009 eV or less in HSE06-D3(BJ) and RPBE (under 1%), and by 0.031 eV in rev-vdW-DF2 (3%). In the 38 quickest of 64 cases that were repeated whole, r²SCAN+rVV10's values differed by a median 0.013 eV (1%). But three of those searches ended with another path or site, and had values up to fourfold, or 1.5 eV, apart. RPBE has no dispersion term, so can put a state that dispersion binds, as it does a large adsorbed molecule, far too high. The methods' agreement is therefore also counted without it."], "members": [{"member": "Cl", "note": "Its own record lists a doubt.", "r²SCAN+rVV10": 0.4, "HSE06-D3(BJ)": 0.43, "rev-vdW-DF2": 0.35, "RPBE": 0.37}, {"member": "NEtMe", "r²SCAN+rVV10": -0.55, "HSE06-D3(BJ)": -0.49, "rev-vdW-DF2": -0.52, "RPBE": -0.73}, {"member": "NMe₂", "r²SCAN+rVV10": -0.54, "HSE06-D3(BJ)": -0.49, "rev-vdW-DF2": -0.51, "RPBE": -0.65}], "agreement": {"margin": 0.03, "all methods but RPBE": {"on_each_member's_sign": {"agree": 3, "disagree": 0}, "on_each_pair's_order": {"agree": 2, "disagree": 0, "too_close_to_tell": 1}}, "all methods": {"on_each_member's_sign": {"agree": 3, "disagree": 0}, "on_each_pair's_order": {"agree": 2, "disagree": 0, "too_close_to_tell": 1}}, "HSE06-D3(BJ) against r²SCAN+rVV10": {"on_each_member's_sign": {"agree": 3, "disagree": 0}, "on_each_pair's_order": {"agree": 2, "disagree": 0, "too_close_to_tell": 1}, "mean_difference": 0.0467, "mean_absolute_difference_as_percent_of_the_mean_size": 9.4, "mean_absolute_difference_in_changes_between_members_as_percent_of_their_mean_size": 3.2}, "rev-vdW-DF2 against r²SCAN+rVV10": {"on_each_member's_sign": {"agree": 3, "disagree": 0}, "on_each_pair's_order": {"agree": 2, "disagree": 0, "too_close_to_tell": 1}, "mean_difference": 0.00333, "mean_absolute_difference_as_percent_of_the_mean_size": 7.4, "mean_absolute_difference_in_changes_between_members_as_percent_of_their_mean_size": 8.4}, "RPBE against r²SCAN+rVV10": {"on_each_member's_sign": {"agree": 3, "disagree": 0}, "on_each_pair's_order": {"agree": 2, "disagree": 0, "too_close_to_tell": 1}, "mean_difference": -0.107, "mean_absolute_difference_as_percent_of_the_mean_size": 21.5, "mean_absolute_difference_in_changes_between_members_as_percent_of_their_mean_size": 15.8}}}]}